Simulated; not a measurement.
{"formula": "PtTe2F", "space_group": "C2/m", "property": "refractive index and optical absorption", "method": {"name": "r²SCAN with spin–orbit coupling, by independent particles, with the shift that would give HSE06's gap without the coupling, and without excitons, local fields or phonons", "program": "dft", "known_error": "In our tests it missed 15 measured gaps of compounds of Tl, Pb or Bi by 0.4 eV on average, mostly too low, and eight refractive indices were 4% too high."}, "notes": ["Each transition is smeared by 0.1 eV, which limits how well an onset is placed.", "The onsets share the error of HSE06's gap. We have no test on such crystals, and in our tests on nine compounds of Pd, Pt or Ir without moments, none an oxide, fluoride or chloride, HSE06 missed the measured gap by 0.3 eV on average, either way.", "The remaining notes are on the crystal's structure and ground state.", "The ground state's two gaps alone don't show whether spin–orbit coupling has inverted the bands.", "Without spin–orbit coupling, a narrow gap in r²SCAN+rVV10 of a compound of Sb, Te, Hg or Tl can be too wide as well as too narrow.", "With spin–orbit coupling a gap in r²SCAN+rVV10 is usually too narrow, unless the bands are inverted, so it needn't be nearer the real one than the gap without."], "caution": "Some of these results are doubtful; see the notes after them.", "values": {"refractive_index_at_long_wavelengths": 4.19, "electronic_permittivity": 17.5, "refractive_index_at_589_nm": 4.21, "refractive_index_at_589_nm_by_polarisation": {"at 34° from c": 3.66, "at 47° from a": 4.15, "along b": 4.76}, "birefringence_at_long_wavelengths": 1.524, "birefringence_at_589_nm": 1.097, "abbe_number": null, "onset_of_direct_absorption_at_1_per_μm_eV": 0.55, "onset_above_band_gap_eV": 0.11, "onset_of_direct_absorption_at_10_per_μm_eV": 1.06, "direct_absorption_at_589_nm_per_μm": 43, "efficiency_of_an_ideal_solar_cell_0.5_μm_thick_by_direct_absorption_percent": 11.6}, "structure": {"cell": {"a": 13.099, "b": 3.953, "c": 7.164, "beta": 103.14}, "sites": [["Pt", "2a", 0, 0, 0], ["Pt", "2d", 0, 0.5, 0.5], ["Te", "4i", 0.1018, 0, 0.3736], ["Te", "4i", 0.3902, 0, 0.1065], ["F", "4i", 0.2744, 0, 0.8606]], "relaxed_in": "r²SCAN+rVV10", "starting_structure": "a calculated one from the Alexandria database"}, "ground_state": {"method": "r²SCAN+rVV10", "program": "dft", "energy_above_hull_meV_per_atom": 94, "magnetic_order": "none"}, "notes_on_the_results": {"notes": ["Every transition is moved up by 0.28 eV, which without the coupling would make the least direct gap 0.64 eV, as in HSE06. The coupling narrows r²SCAN's least direct gap by 0.08 eV, to 0.28 eV, which the shift makes 0.55 eV. It narrows r²SCAN's band gap by 0.18 eV, and the same change turns the 0.63 eV in HSE06 into 0.45 eV.", "Some polarisation reaches 1 per μm at 0.55 eV, and at 0.82 eV all of them do, a spread of 0.27 eV. The first polarisation lies nearly perpendicular to the ab plane and the last along b, 90° apart.", "Up to 8 eV, the mean ε₂, smoothed by 0.1 eV, has peaks of 17 at 2.5 eV and 8.4 at 6.0 eV.", "Light of 589 nm lies above the direct gap, so the index there is the real part of a complex one, which we haven't tested and which can change fast with the wavelength. The mean index doesn't rise from 656 nm to 486, where it is 4.51 and 3.60, so it has no Abbe number.", "Sunlight (AM1.5G) offers 66.8 mA/cm² above the band gap of 0.45 eV, of which a film 500 nm thick on a mirror, with no reflection at its front, absorbs 64.0 by direct transitions. With only the radiative loss of a perfect absorber with that gap, a film's efficiency would be 11.6%. That is as uncertain as the absorption near the edge.", "Without the coupling, by the same functional and shift, absorption would reach 1 per μm at 0.64 eV, which is 0.01 eV above its band gap of 0.63 eV; the spread between polarisations would be 0.38 eV; at 589 nm the absorption would be 42 per μm and the index 4.48; a film's efficiency would be 20.0%.", "Local fields would lower the index and the absorption most for light polarised perpendicular to its layers. In our tests on four layered semiconductors, that index less the one within the layers was 0.2 to 0.6 too high, so a large birefringence may be half the real one, and a small one many times too small or of the wrong sign. The shift exceeds the unshifted direct gap with the coupling, so the strength of the absorption near the edge is uncertain."]}, "run_times": {"this_property": ["r²SCAN single point, 2 runs (8 atoms): 9 s (60 k-points) and 19 s (225 k-points) on 4 vCPUs (AMD EPYC).", "r²SCAN single point with band energies (8 atoms, 128 k-points, bands at 181 k-points): 8 s on 16 vCPUs (AMD EPYC).", "r²SCAN single point with band energies, 2 runs (8 atoms, 128 k-points): 12 s (bands at 10 k-points) and 14 s (bands at 32 k-points) on 4 vCPUs (AMD EPYC).", "HSE06 single point with band energies (8 atoms, 80 k-points, bands at 4 k-points): 21 s on 16 vCPUs (AMD EPYC).", "HSE06 single point (8 atoms, 80 k-points): 17 s on 16 vCPUs (AMD EPYC).", "r²SCAN+SOC single point with band energies (8 atoms, 80 k-points, with a search for the band edges over many further k-points): 13 s on 16 vCPUs (AMD EPYC).", "r²SCAN+SOC ground state and band symmetries (8 atoms, 256 k-points): 66 s on 16 vCPUs (AMD EPYC).", "r²SCAN+SOC single point with independent-particle optics (8 atoms, 270 k-points, 2,160-point k-mesh for the optics, 204 bands): 8.5 min on 16 vCPUs (AMD EPYC).", "r²SCAN single point with independent-particle optics (8 atoms, 270 k-points, 2,160-point k-mesh for the optics, 102 bands): 46 s on 16 vCPUs (AMD EPYC).", "r²SCAN single point with independent-particle optics (8 atoms, 200 k-points, 100-point k-mesh for the optics, 102 bands, k·p interpolation between the k-points): 55 s on 4 vCPUs (AMD EPYC).", "Together these used 3.1 vCPU-hours."]}}